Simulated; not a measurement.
{"formula": "LaCu7O12", "space_group": "Im-3", "property": "surface energy and band edges", "of": {"face": "(2 1 1)", "terminations": ["O, with LaCu3 at 0.09 Å beneath it as cut", "O, with O at 0.18 Å and O at 0.60 Å beneath it as cut"]}, "method": {"name": "r²SCAN on a slab", "program": "dft", "known_error": "Magnets with a gap are untested, and on ten faces of other crystals ionisation energies were on average 0.8 eV too low in r²SCAN and 0.4 eV off in HSE06, and up to 1.7 and 1.1 too low."}, "notes": ["The slab was started in the crystal's magnetic order, and no other was tried at the face.", "The band edges given are the crystal's own.", "The surface stress is rough: in our test on one face of a metal, it went from 0.8 to 1.9 N/m with the mesh and the thickness.", "The moments are sizes, for each element's outermost atoms, however deep those lie. Each is within a sphere whose radius is about 0.4 of its atom's shortest bond, so a change in that bond at the face changes the value by that alone.", "The cut breaks 16.9 Cu–O (1.85 to 1.96 Å) and 7.7 La–O (2.61 Å) bonds per nm², for the two new faces together.", "The slab's two sides differ, so its energy and stress are their means, and any pair of numbers is in the order of the terminations.", "The slab's atoms weren't shaken in DFT, so any distortion that orders the orbitals at the face may have been missed. In our tests with a U on six faces whose ions have a choice of orbitals, shaking lowered two surface energies, by 12 and 23%.", "The slab is bare and stoichiometric. A learned potential (PET-OMat) chose its cut and starting positions, from which r²SCAN relaxed it, with its middle held. A reconstruction may have been missed.", "The remaining notes are on the crystal's structure and ground state.", "r²SCAN can choose the wrong magnetic order, or give one to a crystal that really has none."], "caution": "Some of these results are doubtful; see the notes after them.", "values": {"mean_surface_energy_J_per_m2": 1.41, "ionisation_energy_eV": [4.82, 7.21], "electron_affinity_eV": [4.44, 6.83], "work_function_eV": [4.59, 6.98], "mean_tensile_surface_stress_averaged_over_directions_N_per_m": -0.1, "outer_atoms_move_out_from_slab_middle_A": [{"O": 0.07}, {"O": -0.13}], "moment_within_spheres_of_topmost_atoms_μB": [{"Cu": 0.12}, {"Cu": 0.08}], "their_moment_within_spheres_in_the_crystal_μB": [{"Cu": {"least": 0, "greatest": 0.75}}, {"Cu": {"least": 0, "greatest": 0.75}}]}, "structure": {"cell": {"a": 7.291}, "sites": [["La", "2a", 0, 0, 0], ["Cu", "6b", 0, 0.5, 0.5], ["Cu", "8c", 0.25, 0.25, 0.25], ["O", "24g", 0, 0.1723, 0.3132]], "relaxed_in": "r²SCAN", "starting_structure": "a calculated one from the Alexandria database", "slab": {"atoms": 240, "thickness_A": 17.9, "surface_cell": {"a": 10.31, "b": 12.63, "gamma": 90.0}}}, "ground_state": {"method": "r²SCAN", "program": "dft", "energy_above_hull_meV_per_atom": 4, "magnetic_order": "antiferromagnetic"}, "notes_on_the_results": {"notes": ["Those differ slightly, which adds to the error of any difference between the runs, and can by itself fail a check.", "Relaxing forms new O–O bonds of 1.36 Å.", "The slab has no gap. That may be because its faces have states of their own or charge passes between them, but also because its d or f electrons have filled other orbitals than in the crystal, so all its values are doubtful.", "HSE06 wasn't run on this slab, and so gives no band edges, but it gives the crystal a gap of 1.78 eV.", "Another cut of this face gives 1.39 J/m², as the mean of its two sides.", "The remaining notes are on the crystal's structure and ground state.", "Without a U, the gap in r²SCAN of a compound with moments on an open d shell can be several times too narrow."]}, "run_times": {"this_property": ["The learned potential PET-OMat, first guess at the structure, which DFT may not use (40 atoms): 13 s on 4 vCPUs (AMD EPYC).", "The learned potential PET-OMat, screening and relaxations of candidate slabs, 5 runs: from 11 s (at most 96 atoms) to 3.3 min (at most 96 atoms, 2 faces) on 16 vCPUs, summing to 11 min.", "r²SCAN single point, 18 runs (spin-polarised): from 36 s (40 atoms, 80 k-points) to 31 min (240 atoms, 9 k-points, cell with vacuum) on 16 vCPUs (AMD EPYC), summing to 2.6 h.", "r²SCAN single point, 8 runs (spin-polarised, cell with vacuum): from 7.1 min (120 atoms, 64 k-points) to 58 min (240 atoms, 30 k-points) on 32 vCPUs, summing to 3.8 h.", "r²SCAN relaxation in a fixed cell, 11 runs (spin-polarised, cell with vacuum): from 3.7 min (80 atoms, 12 k-points, 5 steps) to 19 min (80 atoms, 25 k-points, 9 steps) on 16 vCPUs (AMD EPYC), summing to 2.1 h.", "r²SCAN relaxation in a fixed cell, 4 runs (12 k-points, spin-polarised, cell with vacuum): from 12 min (160 atoms, 5 steps) to 35 min (240 atoms, 8 steps) on 32 vCPUs, summing to 75 min.", "r²SCAN single point with band energies, 2 runs (spin-polarised): 18 s (40 atoms, 54 k-points, bands at 1 k-point) and 17 min (120 atoms, 48 k-points, bands at 14 k-points, cell with vacuum) on 16 vCPUs (AMD EPYC).", "r²SCAN single point with band energies (40 atoms, 3×3×3 k-mesh, bands at 1 k-point, spin-polarised): 22 s on 4 vCPUs (AMD EPYC).", "r²SCAN single point with band energies (120 atoms, 64 k-points, bands at 20 k-points, spin-polarised, cell with vacuum): 23 min on 32 vCPUs (Intel Xeon).", "HSE06 single point with band energies (40 atoms, 3×3×3 k-mesh, bands at 3 k-points, spin-polarised): 80 s on 32 vCPUs (AMD EPYC).", "HSE06 single point (80 atoms, 6 k-points, spin-polarised, cell with vacuum): 46 min on 16 vCPUs (AMD EPYC).", "HSE06 single point, 2 runs (80 atoms, 9 k-points, spin-polarised, cell with vacuum): 11 to 14 min each on 32 vCPUs (AMD EPYC).", "r²SCAN single point, with its SCF unconverged (120 atoms, 16 k-points, spin-polarised, cell with vacuum): 2.1 h on 16 vCPUs (AMD EPYC).", "r²SCAN single point (120 atoms, 16 k-points, spin-polarised, cell with vacuum): 13 h on 32 vCPUs (Intel Xeon).", "r²SCAN single point, out of memory (240 atoms, 30 k-points, spin-polarised, cell with vacuum): 39 s on 16 vCPUs (AMD EPYC).", "Together these used 740 vCPU-hours.", "These runs were for 5 cuts of its faces together."]}}